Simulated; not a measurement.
{"formula": "Pd5AuBi4", "space_group": "I4", "property": "optical response and colour of a metal", "method": {"name": "r²SCAN", "program": "dft", "known_error": "In our tests on 21 metals, its reflectance near 633 nm missed the measured one by 4 percentage points in the median, but by 19 to 28 in copper, TiN and AuAl₂, and in an earlier test by 38 in VN."}, "notes": ["The spectrum is that of independent particles, without local fields or spin–orbit coupling. The free electrons' damping isn't calculated, but taken as 0.1 eV. The transitions between bands are smeared by 0.1 eV, and their lifetimes, which would smooth peaks and dips, are left out.", "A reflectance is a flat surface's at normal incidence, and the colour is that of its mirror reflection in daylight. They and ε are means over polarisations. The film is free-standing and has that mean ε, and the sunlight is AM1.5G. The sphere is far smaller than the wavelength, and a value for a range is a mean over photon energy.", "The lowest plasmon is taken as the first energy at which ε₁ rises through zero with an ε₂ under 2, or under 5 if that zero is sharp."], "values": {"unscreened_plasma_energy_of_free_electrons_eV": 4.47, "polarisation_of_plasmon_and_onset": "none, as they are those of the mean ε", "lowest_plasmon_eV": null, "interband_onset_eV": null, "reflectance_percent": {"450 nm": 65, "550 nm": 69, "633 nm": 71, "650 nm": 70}, "permittivity_at_633_nm": {"ε1": -16, "ε2": 27}, "interband_ε2": {"0.5 eV": 114, "0.75 eV": 66, "1 eV": 54, "1.25 eV": 50, "1.5 eV": 41, "2 eV": 26, "3 eV": 12, "5 eV": 5.2}, "plasmonic_quality_−ε1/ε2_at_633_nm": 0.59, "colour_CIELAB": {"L*": 87, "a*": 0, "b*": 3, "C*": 3}, "sunlight_absorbed_by_an_opaque_piece_percent": 29, "daylight_through_a_10_nm_film_percent": 18, "width_of_hyperbolic_range_eV": 0.0, "absorption_of_a_small_sphere_in_water_um2_per_um3": {"400 to 700 nm": 13, "700 to 1350 nm": 3.1}, "mean_interband_ε2_from_800_to_2500_nm": 60}, "structure": {"cell": {"a": 8.548, "c": 5.729}, "sites": [["Pd", "2a", 0, 0, 0], ["Pd", "8c", 0.0924, 0.2564, 0.7342], ["Au", "2a", 0, 0, 0.4862], ["Bi", "8c", 0.0717, 0.304, 0.2257]], "relaxed_in": "r²SCAN", "starting_structure": "a calculated one from the Alexandria database"}, "ground_state": {"method": "r²SCAN", "program": "dft", "energy_above_hull_meV_per_atom": 98, "magnetic_order": "none"}, "notes_on_the_results": {"notes": ["The mean ε₁ first rises through zero at 9.60 eV, but with an ε₂ of 2.0 that is too damped to count as a plasmon. With such a loss a zero counts only if its width is under a fifth of its energy, and this one's width is more than that energy. The mean ε has no plasmon up to 24 eV.", "The mean ε₂ of the transitions between bands is already over 1 at 0.3 eV, the lowest energy that is looked at, so no onset is given.", "At 633 nm, depending on the polarisation, it reflects 73% across c and 66% along c, a contrast of 7 points.", "The absorption of a small sphere of it in water has no strong, clear peak between 0.5 and 5 eV, but rises to 102 μm² per μm³ by 5 eV. The sphere's plasmon needs ε₁ near −3.5 and a small ε₂."]}, "run_times": {"this_property": ["r²SCAN single point with independent-particle optics (10 atoms, 320 k-points, 80-point k-mesh for the optics, 171 bands, k·p interpolation between the k-points): 2.2 min on 4 vCPUs (Intel Xeon)."]}}